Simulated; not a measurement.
{"formula": "Ti2PtN", "space_group": "Cmcm", "property": "relaxed structure and formation energy", "method": {"name": "r²SCAN", "program": "dft", "known_error": "On compounds other than oxides and halides in our tests, it missed measured formation enthalpies by 0.06 eV per atom and volumes by 1.6% on average. Its competing phases and elements may have used any of our builds. Put on one zero, their energies agreed within 0.13 meV per atom in nine of ten, but about one magnetic run in fifty ended in another state."}, "notes": ["A learned potential took the relaxation's first steps, and DFT finished it. No distortion of lower symmetry was looked for, except any that an order of spins or orbitals brings, so the crystal may be unstable against one.", "The values with spin–orbit coupling rest on a further run, with no atom moved. All the others leave it out.", "The hull is built from a list of measured and predicted phases of these elements, in the same method. Most of those were relaxed by a learned potential and then loosely by DFT, which in a few left the potential's cell as it was.", "In our tests the cohesive energies of 22 transition metals missed by 0.4 eV per atom on average, and a compound carries its elements' errors in proportion.", "The states at the Fermi level are averaged over about 0.1 eV.", "A label such as Ti1 counts that element's sites, in the structure's order.", "The formation energy is relative to ω-Ti (lower in r²SCAN than its usual form), fcc Pt and N₂ molecules.", "Our list of phases has no other structure of this formula, so none was compared."], "values": {"formation_energy_eV_per_atom": -1.454, "energy_above_hull_meV_per_atom": 22, "cohesive_energy_eV_per_atom": 6.41, "band_gap_eV": 0.0, "states_at_fermi_level_per_eV_per_atom": 0.46, "unenhanced_sommerfeld_coefficient_mJ_per_K2_per_mol_of_atoms": 1.08, "density_g_per_cm3": 10.02, "volume_Å3_per_atom": 12.63, "magnetic_order": "none", "formation_energy_with_spin_orbit_eV_per_atom": -1.452, "band_gap_with_spin_orbit_eV": 0.0, "states_at_fermi_level_with_spin_orbit_per_eV_per_atom": 0.43, "dimensions_of_bonding": 3, "is_polar": false, "nearest_neighbours_Å": {"Ti–N": 2.03, "Ti–Pt": 2.64}, "neighbours": {"Ti1": "2 N at 2.07 Å (89° apart), 6 Pt (4 at 2.76 and 2 at 2.97 Å) and 7 Ti (3 at 2.90 and 4 at 3.09 Å)", "Ti2": "4 N (2 at 2.03 and 2 at 2.15 Å), 1 Pt at 2.64 Å and 11 Ti (4 at 2.86, 3 at 2.90 and 4 at 3.09 Å)", "Pt": "7 Ti (1 at 2.64, 4 at 2.76 and 2 at 2.97 Å) and 4 Pt (2 at 2.69 and 2 at 2.90 Å)", "N": "6 Ti (2 at 2.03, 2 at 2.07 and 2 at 2.15 Å) [NTi₆ octahedron, angles 86 to 94°]"}, "lowest_mixture_of_other_formulas": [{"formula": "Ti6N5", "space_group": "C2/m", "share_of_atoms": 0.55, "formation_energy_eV_per_atom": -1.854, "structure_is_from": "Alexandria"}, {"formula": "TiPt", "space_group": "P2_1/m", "share_of_atoms": 0.25, "formation_energy_eV_per_atom": -1.005, "structure_is_by_analogy": true}, {"formula": "Ti3Pt5", "space_group": "Ibam", "share_of_atoms": 0.2, "formation_energy_eV_per_atom": -1.021, "structure_is_from": "the Materials Project"}], "energy_above_that_mixture_meV_per_atom": 22}, "structure": {"cell": {"a": 2.904, "b": 16.254, "c": 4.282}, "sites": [["Ti", "4c", 0, 0.1089, 0.25], ["Ti", "4c", 0, 0.2874, 0.25], ["Pt", "4c", 0, 0.4498, 0.25], ["N", "4c", 0, 0.6998, 0.25]], "relaxed_in": "r²SCAN", "before_relaxation": {"source": "a calculated one from the Alexandria database", "space_group": "Cmcm", "cell": {"a": 2.916, "b": 16.407, "c": 4.301}, "sites": [["Ti", "4c", 0, 0.1093, 0.25], ["Ti", "4c", 0, 0.2866, 0.25], ["Pt", "4c", 0, 0.4495, 0.25], ["N", "4c", 0, 0.6997, 0.25]]}}, "notes_on_the_results": {"notes": ["Through its 2 N, Ti1 shares an edge with 1 Ti, and corners with 8 Ti (Ti–N–Ti 89 to 179°). Through its 4 N, Ti2 shares edges with 5 Ti, and corners with 10 Ti (Ti–N–Ti 91 to 179°). That count leaves out Pt.", "The relaxed crystal is itself among the listed phases, one from Alexandria.", "No lower state came from starting with parallel or opposed spins."]}, "run_times": {"relaxation_and_ground_state": ["The learned potential PET-MAD, first guess at the structure, which DFT may not use (8 atoms): 10 s on 4 vCPUs (AMD EPYC).", "r²SCAN single point, 11 runs: from 7 s (8 atoms, 384 k-points, light settings) to 46 s (8 atoms, 336 k-points, spin-polarised, light settings) on 4 vCPUs, summing to 3.6 min.", "r²SCAN single point (16 atoms, 192 k-points, spin-polarised, light settings): 22 s on 16 vCPUs (AMD EPYC).", "r²SCAN relaxation (8 atoms, 400 k-points, 6 steps): 13 s on 4 vCPUs (Intel Xeon 6975P-C).", "r²SCAN single point with band energies (8 atoms, 450 k-points, bands at 346 k-points): 12 s on 4 vCPUs (Intel Xeon 6975P-C).", "r²SCAN single point with density of states (8 atoms, 200 k-points, 1,600-point k-mesh for the density of states): 17 s on 4 vCPUs (Intel Xeon Platinum 8488C).", "r²SCAN+SOC single point with density of states (8 atoms, 200 k-points, 1,600-point k-mesh for the density of states): 56 s on 4 vCPUs (Intel Xeon 6975P-C).", "Together these used 28 vCPU-minutes."]}}